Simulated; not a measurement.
{"material": "amorphous Zn₆₄Mg₃₀Sn₆ oxide", "family": "amorphous oxide semiconductors", "design": {"base": "Zn", "second": "Mg", "second_percent": 30, "third": "Sn", "third_percent": 6, "fourth": null, "fourth_percent": 0}, "nominal_atomic_percent": {"Mg": 14.56, "O": 51.46, "Sn": 2.91, "Zn": 31.07}, "method": "One cell of this glass, which learned potentials quenched from the melt and DFT then relaxed. One cell's values scatter about the glass's. Springs kept the hot anions from pairing. So fast a quench leaves more disorder than a real glass has, and the composition may really crystallise or unmix. VASP then calculated the cells in r²SCAN+rVV10 at one k-point, without spin. A cell counts as relaxed if no force is over 0.15 eV/Å. A learned potential proposes how the ions follow a strain or a field, and directions in which it slides are pinned. That can leave one cell's modulus a fifth too high. The moduli are Voigt's averages, an upper bound. Neighbours are counted within 1.32 times the cation's usual distance to its three nearest anions, and their means are over the cations. The mean bond length averages each kind of bond's median. The formation energy is from the elements' crystals and molecules, whose runs had their own cutoff and k-meshes, with no correction. The electrons' responses are plain r²SCAN's. The spectrum is of independent electrons on a finer mesh, with the empty bands raised by HSE06's shift. Tauc's line is fitted where α is 30,000 to 200,000 per cm, and no gap is given where it ends well below the cells' lowest transitions. The index is at 633 nm, from ε∞ in a finite field, with that spectrum's dispersion.", "check_against_measurements": {"summary": "Against measurements on dense films and bulk glasses of oxides and oxynitrides, this method's mean error, and its root-mean-square error in a change, were: density 1% low and 5% (45 cases); Young's modulus 18% low and 21% (29 cases); index 1% high and 3% (34 cases); dielectric constant κ 3% low and 37% (76 cases); Tauc gap 13% low and 23% (31 cases, and 1 with no value). Over amorphous materials of all sorts, they were 1% high and 2% for 50 bond lengths, and 1% high and 13% for 53 coordination numbers. No formation energy or thermal conductivity was compared.", "properties": {"density": {"bar": "met", "least_change_taken_as_resolved": "12%"}, "Young's modulus": {"bar": "missed, with an error in a change of 21% (23% among films), against a bar of 11% and 64% for predicting no change", "least_change_taken_as_resolved": "26%"}, "refractive index": {"bar": "missed, with an error in a change of 4.1% among films, against a bar of 3.5% and 19% for predicting no change", "least_change_taken_as_resolved": "7%"}, "dielectric constant κ": {"bar": "missed, with an error in a change of 37% (45% among films), against a bar of 15% and 90% for predicting no change", "least_change_taken_as_resolved": "57%"}, "mean bond length": {"bar": "missed, with an error in a change of 2.7% among films, against a bar of 2% and 22% for predicting no change", "least_change_taken_as_resolved": "4%"}, "mean coordination number": {"bar": "missed, with an error in a change of 13% (15% among films), against a bar of 10% and 69% for predicting no change", "least_change_taken_as_resolved": "17%"}}}, "atoms_in_the_cell": {"Mg": 15, "O": 53, "Sn": 3, "Zn": 32}, "density_g_per_cm3": 4.959, "youngs_modulus_gpa": 109.596, "mean_coordination": 4.32, "mean_bond_length_angstrom": 2.001, "formation_energy_ev_per_atom": -1.938, "bulk_modulus_gpa": 110.547, "shear_modulus_gpa": 41.054, "failures": [], "structure_from_the_learned_potential": {"cubic_cell_side_angstrom": 10.736, "positions_angstrom": {"Mg": [[5.793, 4.058, 9.01], [2.889, 3.258, 9.515], [8.471, 0.428, 0.589], [10.654, 0.663, 2.536], [2.892, 8.787, 9.973], [1.424, 6.69, 5.444], [3.64, 3.307, 6.409], [1.335, 8.858, 7.927], [5.134, 2.082, 0.977], [3.201, 1.167, 3.747], [5.077, 9.118, 7.898], [1.165, 5.572, 9.07], [5.733, 5.217, 2.269], [6.869, 6.469, 7.665], [5.723, 2.694, 3.852]], "O": [[9.18, 0.328, 9.477], [2.362, 4.408, 7.827], [1.973, 1.6, 8.925], [4.166, 3.627, 4.511], [2.141, 7.663, 0.911], [7.269, 2.71, 8.356], [4.322, 5.433, 9.725], [10.119, 5.489, 8.391], [0.915, 9.399, 9.756], [8.737, 4.693, 3.244], [3.524, 10.373, 0.396], [4.467, 8.553, 3.105], [7.125, 2.378, 5.231], [5.236, 0.786, 3.884], [6.45, 0.511, 0.872], [3.839, 5.62, 2.234], [2.23, 7.145, 8.629], [6.203, 3.365, 2.076], [1.105, 4.649, 2.638], [8.438, 1.408, 2.432], [4.52, 1.572, 7.033], [10.026, 7.31, 1.79], [4.873, 8.267, 10.04], [1.935, 10.701, 2.682], [4.757, 2.619, 9.88], [7.912, 5.371, 6.39], [3.192, 9.661, 8.056], [9.732, 9.96, 1.444], [9.808, 2.675, 6.847], [6.84, 6.585, 1.373], [10.542, 2.191, 4.022], [3.27, 6.22, 5.689], [2.907, 10.508, 5.248], [6.036, 6.167, 3.992], [8.822, 7.551, 4.998], [1.987, 2.287, 6.025], [5.215, 7.29, 7.363], [1.752, 4.531, 10.577], [1.727, 7.649, 3.805], [8.271, 7.866, 7.731], [7.407, 9.25, 3.441], [3.444, 2.285, 2.052], [0.698, 10.666, 7.019], [6.314, 10.349, 8.838], [5.835, 9.673, 6.082], [8.455, 10.598, 6.564], [0.493, 1.684, 0.802], [5.064, 4.565, 7.161], [10.359, 10.076, 4.195], [9.265, 4.241, 0.583], [7.044, 5.529, 9.35], [0.334, 7.915, 6.564], [0.106, 5.252, 5.644]], "Sn": [[9.558, 6.583, 6.743], [3.732, 6.079, 7.802], [2.648, 0.654, 7.207]], "Zn": [[9.321, 8.81, 3.024], [5.428, 9.976, 10.645], [7.892, 5.911, 4.452], [8.73, 5.933, 1.598], [0.225, 1.382, 5.74], [2.964, 3.979, 2.89], [3.068, 5.931, 0.452], [5.873, 6.723, 10.377], [8.777, 4.833, 9.576], [5.025, 5.294, 5.33], [0.448, 0.585, 9.688], [8.833, 1.456, 7.993], [7.917, 3.486, 6.677], [8.144, 3.266, 1.911], [0.716, 3.756, 6.874], [1.04, 6.601, 2.288], [8.112, 9.692, 8.385], [3.035, 9.186, 1.899], [8.694, 1.822, 4.336], [0.077, 8.673, 0.526], [7.541, 9.004, 5.493], [10.053, 9.593, 6.045], [3.583, 6.905, 3.718], [5.725, 1.423, 8.683], [6.279, 7.863, 2.755], [0.452, 3.625, 0.962], [10.51, 4.174, 3.986], [2.335, 1.052, 0.948], [6.068, 0.854, 5.941], [4.565, 9.653, 4.679], [1.497, 9.543, 4.24], [6.742, 0.184, 2.759]]}}, "structure_relaxed_by_dft": {"cubic_cell_side_angstrom": 10.702, "positions_angstrom": {"Mg": [[5.758, 4.186, 9.033], [2.851, 3.273, 9.514], [8.453, 0.373, 0.623], [10.593, 0.616, 2.562], [2.899, 8.769, 9.918], [1.412, 6.619, 5.378], [3.621, 3.319, 6.399], [1.337, 8.827, 7.884], [5.121, 2.099, 0.987], [3.199, 1.149, 3.705], [5.082, 9.115, 7.854], [1.12, 5.624, 9.101], [5.706, 5.165, 2.257], [6.887, 6.575, 7.632], [5.742, 2.671, 3.886]], "O": [[9.146, 0.354, 9.451], [2.346, 4.436, 7.866], [1.979, 1.599, 8.938], [4.162, 3.599, 4.509], [2.137, 7.637, 0.886], [7.314, 2.946, 8.47], [4.323, 5.496, 9.717], [10.051, 5.532, 8.377], [0.922, 9.36, 9.705], [8.717, 4.655, 3.195], [3.522, 10.345, 0.377], [4.438, 8.512, 3.093], [7.109, 2.336, 5.26], [5.207, 0.775, 3.861], [6.446, 0.553, 0.832], [3.82, 5.577, 2.235], [2.225, 7.158, 8.626], [6.203, 3.325, 2.103], [1.074, 4.572, 2.682], [8.41, 1.276, 2.526], [4.503, 1.595, 7.032], [9.998, 7.188, 1.693], [4.908, 8.322, 9.902], [1.934, 10.661, 2.664], [4.746, 2.701, 9.873], [7.861, 5.397, 6.368], [3.189, 9.634, 8.009], [9.726, 9.871, 1.404], [9.786, 2.766, 7.003], [6.802, 6.529, 1.366], [10.405, 2.08, 4.13], [3.249, 6.162, 5.672], [2.885, 10.499, 5.231], [6.001, 6.128, 3.974], [8.846, 7.481, 4.881], [1.96, 2.32, 6.078], [5.191, 7.285, 7.289], [1.715, 4.542, 10.579], [1.724, 7.593, 3.762], [8.26, 8.006, 7.539], [7.382, 9.176, 3.359], [3.42, 2.277, 2.029], [0.672, 10.629, 7.028], [6.322, 10.445, 8.696], [5.835, 9.618, 6.036], [8.449, 10.618, 6.163], [0.447, 1.65, 0.819], [5.023, 4.545, 7.174], [10.329, 9.951, 4.102], [9.176, 4.1, 0.537], [7.053, 5.645, 9.303], [0.377, 7.867, 6.509], [0.084, 5.21, 5.613]], "Sn": [[9.535, 6.572, 6.682], [3.709, 6.091, 7.783], [2.635, 0.669, 7.198]], "Zn": [[9.298, 8.672, 2.965], [5.425, 10.019, 10.544], [7.869, 5.857, 4.395], [8.682, 5.822, 1.506], [0.179, 1.449, 5.876], [2.936, 3.948, 2.918], [3.073, 5.919, 0.464], [5.885, 6.789, 10.349], [8.676, 4.666, 9.462], [5.054, 5.272, 5.358], [0.478, 0.558, 9.705], [8.931, 1.857, 8.412], [7.886, 3.487, 6.601], [8.16, 3.134, 2.028], [0.732, 3.827, 6.911], [1.031, 6.516, 2.264], [8.12, 9.896, 8.124], [3.023, 9.147, 1.878], [8.636, 1.241, 4.555], [0.097, 8.577, 0.492], [7.519, 8.912, 5.391], [10.085, 9.524, 5.958], [3.583, 6.855, 3.719], [5.714, 1.542, 8.666], [6.231, 7.807, 2.725], [0.417, 3.599, 0.975], [10.418, 4.032, 4.006], [2.31, 1.038, 0.943], [6.02, 0.837, 5.944], [4.536, 9.614, 4.665], [1.51, 9.491, 4.209], [6.685, 0.156, 2.733]]}}, "run_times": ["melt and quench on the learned potential PET-MAD-S 1.6 (with VASP's single points, to correct its pressure), 6 runs (99 to 103 atoms): 3,218 to 6,109 s each on 16 vCPUs (AMD EPYC).", "r²SCAN+rVV10 relaxation in VASP, 6 runs (99 to 103 atoms): 706 to 2,160 s each on 16 vCPUs (AMD EPYC, Intel Xeon).", "r²SCAN response to a field in VASP, 4 runs (99 to 103 atoms): 2,374 to 3,307 s each on 16 vCPUs (AMD EPYC).", "r²SCAN+rVV10 force constants in VASP, 4 runs (99 to 103 atoms): 1,458 to 1,959 s each on 16 vCPUs (AMD EPYC).", "r²SCAN+rVV10 elastic constants in VASP, 6 runs (99 to 103 atoms): 2,611 to 3,555 s each on 16 vCPUs (AMD EPYC, Intel Xeon).", "HSE06 levels in VASP, 4 runs (99 to 103 atoms): 218 to 358 s each on 16 vCPUs (AMD EPYC, Intel Xeon).", "r²SCAN optical spectrum in VASP, 4 runs (99 to 103 atoms): 1,661 to 1,861 s each on 16 vCPUs (AMD EPYC).", "r²SCAN response to a field in VASP (again, by damped steps, as the Born charges had missed their sum rule) (103 atoms): 5,208 s on 16 vCPUs (AMD EPYC)."]}